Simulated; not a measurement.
{"material": "AlN with Ca on 16.7% of the cation sites and Si on 16.7% of the cation sites, as a (0001) film at +3% biaxial strain", "wanted": "its permittivity, stiffness and piezoelectric constants", "series": ["AlN with 8 X on cation sites and 8 Si on cation sites, in a cell of 48 formula units, as a film at +3% strain: the element X changes", "AlN with 8 Ca on cation sites and 8 X on cation sites, in a cell of 48 formula units, as a film at +3% strain: the element X changes", "AlN with n Ca on cation sites and n Si on cation sites, in a cell of 48 formula units, as a film at +3% strain: the number n changes", "AlN with 8 Ca on cation sites and 8 Si on cation sites, in a cell of 48 formula units, as a film: the strain changes"], "method": "Plane-wave PAW DFT in our DFT code, at 0 K, in a neutral periodic cell of 48 formula units, Al32Ca8Si8N48, with a smooth cutoff centred at 570 eV (510 in HSE06). Structures were searched with the learned potential PET-MAD, and relaxed on the forces of r²SCAN+rVV10. The cations are in one fixed quasi-random arrangement. The film is a bulk cell with no surfaces, whose plane is held at this strain from the same composition's stress-free wurtzite phase (positive is tensile). Its height is free. Values in r²SCAN, PBEsol and LDA are each relaxed again in that functional, on its own lattice. Gaps are between the last filled and the first empty level on four k-points that include Γ, after a search for lower electronic states, and HSE06's are on the r²SCAN+rVV10 structures. Optical permittivities and Born charges are by perturbation theory, on k-points that our DFT code refines. The ions' harmonic response, the stiffness and the Berry phases are by finite differences on the k-point (¼, ¼, ¼).", "definitions": "Permittivities are relative and at fixed strain, stiffnesses are at fixed field, and piezoelectric constants are the proper ones. All are those of one domain, with no part from moving walls, hopping defects or a change of phase. Axis 3 is c, from a cation to the anion that it bonds along c, and the tensors are averaged about it. d33f = e33/C33 and e31f = e31 − e33·C13/C33 are a clamped film's, kt² = e33²/(e33² + ε₀·ε33·C33), and the sound speed is the longitudinal one at open circuit. Stiffnesses are the slopes of the stress in the strained state, and C13 is that of σ3. The effective polar frequency is that at which one vibration with all the Born charges' strength would give the ions' part of the permittivity. The shifts are means along axis 3, for a field or a strain along it, and linearity is tested only there. Coordinations are Hoppe's effective ones.", "known_errors": ["Mean errors of r²SCAN+rVV10 against measurements at room temperature, with marks that were set beforehand: undoped wurtzites' stiffness, 5% on 15 values (mark 10%); undoped wurtzites' piezoelectric constants, 17% on 6 values (mark 20%); undoped wurtzites' static permittivity, 8% on 5 values (mark 15%); AlScN's stiffness, 5% on 14 values (mark 10%) and 8% on 6 changes with doping (mark 50%); AlScN's piezoelectric constants e, 10% on 11 values (mark 20%) and 22% on 2 changes with doping (mark 50%); AlScN's piezoelectric constants d, 13% on 7 values (mark 30%); d33 in wurtzite alloys other than AlScN, 57% on 4 values (mark 30%), which misses; their gain in d33, 37% on 6 changes with doping (mark 50%); AlN alloys' coupling, 36% on 7 values (mark 30%) and 65% on 2 changes with doping (mark 50%), which misses; AlN alloys' sound speed, 6% on 5 values (mark 7%) and 20% on 3 changes with doping (mark 50%); AlN alloys' static permittivity, 19% on 8 values (mark 20%); wurtzites' optical permittivity, 12% on 11 values (mark 10%) and 37% on 5 changes with doping (mark 50%), which misses.", "For AlN and its alloys alone, the sizes were off by these amounts: static permittivity −35 to +15% (9 values); constants e −13 to +24% (14 values); constants d −22 to +28% (9 values); coupling −4 to +94% (7 values); stiffness −16 to +14% (19 values); optical permittivity −6 to −3% (3 values).", "Most alloys' measured values are films' or resonators', and laboratories differ by up to about half, so that error may not all be the method's. Strained films, GaN's piezoelectric constants and hosts other than AlN, GaN and ZnO weren't checked against measurements.", "Against denser k-meshes, in three alloys, the semilocal permittivities, stiffnesses and e33 moved by 0.2% at most, and the shears' e by under 2%.", "In 8 polar cells VASP, along our DFT code's patterns of shifts, differed on average by 12.6% in the ions' part of ε33, 1.2% in e33 and 0.3% in C33.", "In 12 nitride alloys, the standard deviation between two or three quasi-random arrangements was 0 to 8% in e33, 1 to 12% in d33f and 0 to 5% in ε33."], "phases": {"wurtzite": {"static_permittivity_33": {"r²SCAN+rVV10": 10.72, "r²SCAN": 10.8, "PBEsol": 11.56, "LDA": 11.24}, "static_permittivity_11": {"r²SCAN+rVV10": 10.14, "r²SCAN": 10.25, "PBEsol": 10.69, "LDA": 10.38}, "optical_permittivity_33": {"r²SCAN+rVV10": 4.62, "r²SCAN": 4.6, "PBEsol": 5.07, "LDA": 4.97}, "optical_permittivity_11": {"r²SCAN+rVV10": 4.58, "r²SCAN": 4.56, "PBEsol": 4.99, "LDA": 4.9}, "e33_C_per_m2": {"r²SCAN+rVV10": 1.69, "r²SCAN": 1.61, "PBEsol": 1.84, "LDA": 1.95}, "e31_C_per_m2": {"r²SCAN+rVV10": -0.33, "r²SCAN": -0.3, "PBEsol": -0.37, "LDA": -0.41}, "e15_C_per_m2": {"r²SCAN+rVV10": -0.12, "r²SCAN": -0.09, "PBEsol": -0.15, "LDA": -0.18}, "d33f_pm_per_V": {"r²SCAN+rVV10": 6.79, "r²SCAN": 6.49, "PBEsol": 8.2, "LDA": 8.3}, "e31f_C_per_m2": {"r²SCAN+rVV10": -0.99, "r²SCAN": -0.91, "PBEsol": -1.17, "LDA": -1.27}, "thickness_coupling_kt2_percent": {"r²SCAN+rVV10": 10.8, "r²SCAN": 9.8, "PBEsol": 12.9, "LDA": 14.0}, "C33_GPa": {"r²SCAN+rVV10": 249, "r²SCAN": 248, "PBEsol": 225, "LDA": 235}, "C11_GPa": {"r²SCAN+rVV10": 265, "r²SCAN": 261, "PBEsol": 250, "LDA": 265}, "C12_GPa": {"r²SCAN+rVV10": 95, "r²SCAN": 91, "PBEsol": 92, "LDA": 99}, "C13_GPa": {"r²SCAN+rVV10": 97, "r²SCAN": 94, "PBEsol": 97, "LDA": 103}, "C44_GPa": {"r²SCAN+rVV10": 103, "r²SCAN": 103, "PBEsol": 96, "LDA": 100}, "sound_speed_along_c_km_per_s": {"r²SCAN+rVV10": 9.46, "r²SCAN": 9.41, "PBEsol": 9.11, "LDA": 9.26}, "gap_eV": {"r²SCAN+rVV10": 2.65, "r²SCAN": 2.65, "PBEsol": 2.12, "LDA": 2.32, "HSE06": 3.41}, "lattice_constants_A": {"r²SCAN+rVV10": [3.276, 4.97], "r²SCAN": [3.281, 4.98], "PBEsol": [3.283, 4.964], "LDA": [3.257, 4.918]}, "what_explains_them_in_r²SCAN+rVV10": {"c_over_a": 1.517, "mean_u": 0.392, "least_and_most_buckling_of_a_column_A": [0.11, 0.72], "volume_per_cation_site_A3": 23.09, "density_g_per_cm3": 3.117, "by_element": {"Al": {"coordination": 3.8, "bond_A": 1.917, "bader_charge_e": 2.48, "born_charge_11_33_e": [2.6, 2.74], "shift_against_N_pm_per_MV_per_cm": 0.3, "shift_against_N_pm_per_percent_of_strain": 1.03}, "Ca": {"coordination": 4.2, "bond_A": 2.29, "bader_charge_e": 1.44, "born_charge_11_33_e": [2.15, 2.23], "shift_against_N_pm_per_MV_per_cm": 0.33, "shift_against_N_pm_per_percent_of_strain": 1.94}, "Si": {"coordination": 3.8, "bond_A": 1.789, "bader_charge_e": 3.1, "born_charge_11_33_e": [3.12, 3.13], "shift_against_N_pm_per_MV_per_cm": 0.19, "shift_against_N_pm_per_percent_of_strain": 0.59}, "N": {"coordination": 3.3, "bond_A": 1.892, "bader_charge_e": -2.41, "born_charge_11_33_e": [-2.62, -2.72]}}, "mean_stress_in_the_plane_GPa": 9.9, "effective_polar_frequency_11_33_per_cm": [533, 528], "ions'_part_of_the_permittivity_33": {"linear": 6.1, "between fields of ±1 MV/cm": 6.1}, "with_the_ions_clamped": {"e33_C_per_m2": -0.34, "C33_GPa": 391}, "ions'_part_of_e33_C_per_m2": {"linear": 2.03, "between strains of ±0.5%": 2.03}}}}, "changes": {"from": "AlN with Ca on 16.7% of the cation sites and Si on 16.7% of the cation sites, as a (0001) film at 0% biaxial strain", "the wurtzite phase's static permittivity along c": {"r²SCAN+rVV10": -0.16, "r²SCAN": -0.46, "PBEsol": 0.06, "LDA": 0.16, "methods_agree_on_the_sign": "no"}, "the wurtzite phase's e33, in C/m²": {"r²SCAN+rVV10": 0.65, "r²SCAN": 0.75, "PBEsol": 0.65, "LDA": 0.62, "methods_agree_on_the_sign": "yes"}, "the wurtzite phase's d33 with its plane clamped, in pm/V": {"r²SCAN+rVV10": 3.29, "r²SCAN": 3.54, "PBEsol": 3.89, "LDA": 3.76, "methods_agree_on_the_sign": "yes"}, "the wurtzite phase's thickness coupling kt², in %": {"r²SCAN+rVV10": 7.2, "r²SCAN": 7.3, "PBEsol": 8.1, "LDA": 8.2, "methods_agree_on_the_sign": "yes"}, "the wurtzite phase's C33, in GPa": {"r²SCAN+rVV10": -48, "r²SCAN": -42, "PBEsol": -51, "LDA": -57, "methods_agree_on_the_sign": "yes"}}, "r²SCAN+rVV10_structure_of_the_wurtzite_phase": {"cell_A": [[9.828, 0.0, 0.0], [0.0, 11.348, 0.0], [0.0, 0.0, 9.939]], "fractional_positions": {"Al": "0.9974 0.9973 0.0018; 0.1728 0.2459 0.0017; 0.0053 0.1571 0.2493; 0.9981 0.9969 0.5006; 0.1636 0.2568 0.5035; 0.9984 0.1693 0.7502; 0.1576 0.4183 0.7435; 0.9852 0.6664 0.2519; 0.1629 0.9112 0.2489; 0.0015 0.5005 0.5050; 0.9972 0.6624 0.7484; 0.1536 0.9048 0.7523; 0.3318 0.1605 0.2549; 0.4994 0.4235 0.2470; 0.5021 0.2560 0.4944; 0.3308 0.5058 0.0149; 0.4975 0.7317 0.0044; 0.5113 0.9194 0.2564; 0.5260 0.7552 0.4975; 0.5129 0.9011 0.7542; 0.8392 0.2610 0.9970; 0.6697 0.1696 0.2544; 0.6715 0.0041 0.5041; 0.8372 0.2473 0.4995; 0.6705 0.1788 0.7442; 0.8407 0.4186 0.7450; 0.6675 0.4960 0.0080; 0.8268 0.9193 0.2615; 0.6696 0.5008 0.4987; 0.8340 0.7536 0.5095; 0.6744 0.6611 0.7476; 0.8389 0.9269 0.7466", "Ca": "0.1606 0.4085 0.2356; 0.3331 0.9889 0.9842; 0.3322 0.9896 0.4918; 0.3368 0.1602 0.7336; 0.5064 0.4215 0.7564; 0.3348 0.6885 0.7403; 0.6610 0.0178 0.9846; 0.8238 0.7560 0.9809", "Si": "0.9994 0.4997 0.0010; 0.1660 0.7352 0.0068; 0.1427 0.7476 0.4977; 0.5005 0.2656 0.0143; 0.3343 0.6628 0.2584; 0.3202 0.4956 0.5065; 0.8320 0.4199 0.2510; 0.6709 0.6656 0.2602", "N": "0.9953 0.9922 0.1961; 0.1670 0.2168 0.1860; 0.0008 0.1645 0.4402; 0.1670 0.4254 0.4579; 0.0078 0.0060 0.6896; 0.1407 0.2630 0.6910; 0.0043 0.1686 0.9454; 0.1558 0.4207 0.9650; 0.9632 0.5099 0.1791; 0.1705 0.7359 0.1919; 0.9985 0.6628 0.4423; 0.1350 0.8876 0.4325; 0.9981 0.5026 0.6939; 0.1300 0.7546 0.6685; 0.0289 0.6445 0.9450; 0.1368 0.8774 0.9488; 0.3357 0.9891 0.2278; 0.5053 0.2534 0.1982; 0.3309 0.1931 0.4428; 0.4883 0.4334 0.4447; 0.3312 0.9541 0.7260; 0.5246 0.2465 0.6716; 0.3533 0.1997 0.9607; 0.4959 0.4191 0.9945; 0.3492 0.5206 0.2039; 0.5037 0.7329 0.2104; 0.3109 0.6635 0.4407; 0.5329 0.9055 0.4393; 0.3101 0.4969 0.6770; 0.5392 0.7517 0.6758; 0.3199 0.6656 0.9709; 0.5152 0.8772 0.9403; 0.6717 0.0071 0.2138; 0.8356 0.2692 0.1932; 0.6737 0.1728 0.4410; 0.8392 0.4174 0.4289; 0.6698 0.0078 0.6998; 0.8384 0.2542 0.6922; 0.6593 0.2194 0.9405; 0.8486 0.4273 0.9430; 0.6784 0.5054 0.2069; 0.8164 0.7481 0.2171; 0.6747 0.6610 0.4353; 0.8350 0.9167 0.4553; 0.7001 0.5093 0.6786; 0.8374 0.7509 0.7054; 0.6372 0.6385 0.9335; 0.8500 0.9391 0.9265"}}, "run_times": ["one phase's search with PET-MAD, and its r²SCAN+rVV10 relaxations in our DFT code, 2 runs (96 atoms): 177 to 257 s each on 8 vCPUs (AMD EPYC).", "one phase's r²SCAN+rVV10 relaxations in our DFT code as a clamped film, with starts and steps from PET-MAD (96 atoms): 232 s on 8 vCPUs (Intel Xeon).", "r²SCAN+rVV10 relaxations and responses to fields and strains, for 1 phase, in our DFT code (96 atoms): 1,162 s on 16 vCPUs (Intel Xeon).", "the phases relaxed again in r²SCAN, in our DFT code, with steps from PET-MAD (96 atoms): 68 s on 8 vCPUs (AMD EPYC).", "r²SCAN relaxations and responses to fields and strains, for 1 phase, in our DFT code (96 atoms): 1,198 s on 16 vCPUs (Intel Xeon).", "the phases relaxed again in PBEsol, in our DFT code, with steps from PET-MAD (96 atoms): 71 s on 8 vCPUs (Intel Xeon).", "PBEsol relaxations and responses to fields and strains, for 1 phase, in our DFT code (96 atoms): 624 s on 16 vCPUs (Intel Xeon).", "the phases relaxed again in LDA, in our DFT code, with steps from PET-MAD (96 atoms): 72 s on 8 vCPUs (Intel Xeon).", "LDA relaxations and responses to fields and strains, for 1 phase, in our DFT code (96 atoms): 478 s on 16 vCPUs (Intel Xeon).", "HSE06 single points in our DFT code, with a search for lower electronic states (96 atoms): 151 s on 16 vCPUs (Intel Xeon 6975P-C)."]}